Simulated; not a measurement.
{"formula": "AgAlSe2", "space_group": "I-42d", "property": "relaxed structure and ground state", "method": {"name": "LAK", "program": "VASP 6.6.1", "in_general": "The crystal is relaxed with density functional theory in VASP, a plane-wave PAW code, using LAK, a meta-GGA functional, with spin. DFT starts from a learned potential's guess (PET-MAD or PET-OMat) where that lies near the starting structure, and from the starting structure too where the guess goes far. A few collinear magnetic orders are tried wherever a moment survives, and the relaxation keeps the starting symmetry unless such an order lowers it. All this is at 0 K, for perfectly ordered crystals, without zero-point energy, spin–orbit coupling, a Hubbard U or long-range dispersion forces. VASP gives the energies, forces and stresses, and our own optimiser moves the atoms and the cell, with the stress corrected for the finite cutoff."}, "structure": {"cell": {"a": 6.13, "c": 10.987}, "sites": [["Ag", "4a", 0, 0, 0], ["Al", "4b", 0, 0, 0.5], ["Se", "8d", 0.2953, 0.25, 0.125]], "relaxed_in": "LAK", "starting_structure": "a measured one from the Crystallography Open Database", "before_relaxation": {"space_group": "I-42d", "cell": {"a": 5.956, "c": 10.75}, "sites": [["Ag", "4a", 0, 0, 0], ["Al", "4b", 0, 0, 0.5], ["Se", "8d", 0.27, 0.25, 0.125]]}}, "values": {"volume_Å3_per_atom": 25.8, "density_g_per_cm3": 4.71, "formation_energy_eV_per_atom": -0.761, "band_gap_eV": 2.12, "least_direct_gap_eV": 2.12, "magnetic_order": "none"}, "measured": ["Measured at an unlisted temperature: a = 5.956 Å and c = 10.750 Å (Hahn et al., Zeitschrift für anorganische und allgemeine Chemie, 1953; COD 1509160). The relaxed volume is 8.3% larger. In the measured cell, the relaxed fractional coordinates put every atom within 0.16 Å of its measured place."], "notes_on_the_results": {"notes": ["Relaxed AgAlSe₂: space group I-42d, 8 atoms in the primitive cell, 25.80 Å³ per atom, 4.71 g/cm³", "Neighbours: Ag has 4 Se at 2.74 Å [AgSe₄ tetrahedron, angles 105 to 120°]. Al has 4 Se at 2.41 Å [AlSe₄ tetrahedron]. Se has 2 Al at 2.41 Å (117° apart) and 2 Ag at 2.74 Å.", "Formation energy: −0.761 eV per atom, from fcc Ag (space group Fm-3m), fcc Al (space group Fm-3m) and trigonal Se (space group P3_121).", "Magnetism: no moments survive from a start with parallel spins.", "Band gap (LAK): 2.12 eV, direct, at Γ."]}, "run_times": {"this_calculation": ["VASP, LAK single point, 2 runs (8 atoms): 1.8 min (3×3×3 k-mesh, spin-polarised, light settings) and 3.0 min (5×5×5 k-mesh) on 4 vCPUs (Intel Xeon).", "The learned potential PET-OMat, finite-difference Hessian to precondition DFT's relaxation (8 atoms): 17 s on 4 vCPUs (Intel Xeon).", "VASP, LAK relaxation (8 atoms, 3×3×3 k-mesh, 4 steps): 5.5 min on 4 vCPUs (Intel Xeon).", "VASP, LAK single point with band energies (8 atoms, 75 k-points, bands at 70 k-points): 6.9 min on 4 vCPUs (Intel Xeon).", "Together these used 70 vCPU-minutes."]}}